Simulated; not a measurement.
{"title": "Selective deposition: binding and first reactions of ethanedithiol [1,2-ethanedithiol] on bare TiN(100)", "notation": "A star marks what is bound to the surface.", "series": [{"series": "Selective deposition: ethanedithiol [1,2-ethanedithiol] on each surface", "what_changes": "the surface"}, {"series": "Selective deposition: each inhibitor on bare TiN(100)", "what_changes": "the inhibitor"}], "method": {"slab": "The slab was cut from the bulk crystal, with 4 atomic layers. The lowest 2 are held at the bulk's places. For this record DFT relaxed all but the 52 held atoms of the slab's 104 (Ti₅₂N₅₂), in a periodic cell of 10.77 by 10.77 Å at 90° (1.16 nm²) that is 25 Å high.", "dft": "Plane-wave PAW DFT, with a cutoff of 510 eV (around which the plane waves fade out), a 3×3 mesh of k-points centred on Γ, Gaussian smearing of 0.2 eV and a dipole correction. Each gas is one molecule in a box, at the same cutoff. Structures were converged on r²SCAN+rVV10's own forces, to 0.03 eV/Å unless a doubt says otherwise, by our optimiser, in which a learned potential only chooses the next point. Each energy is then a single point with a search for lower electronic states, magnetic ones included. The values in optB88-vdW, rev-vdW-DF2 and RPBE are such single points on r²SCAN+rVV10's structures, and not those methods' own minima or saddles. RPBE has no dispersion term, so can put a state that dispersion binds, as it does a large adsorbed molecule, far too high.", "search_for_poses": "Poses of the whole molecule were proposed by the learned potential PET-MAD-S 1.6.0 and another learned potential, from 240 starts and by brief heating. DFT relaxed 6 of the lowest. The bound state is the lowest that stayed whole, of those and of the reactions' own starts, and a lower one may exist.", "search_for_reactions": "The sorts of reaction were chosen by rule, from the molecule's groups and the face's sites. Each was searched with the potential PET-MAD (PET-MAD-S 1.6, learned from r²SCAN without spin), with D3(BJ) added, from many docked starts at a few sites of each kind and from the lowest poses, by climbing from half-made bonds and by driving them. DFT followed the likeliest paths of the likeliest sorts, going by their tops and by how firmly their products are held. A product is its own path's, and a lower one may lie at another site. A saddle has a negative curvature in DFT, and was followed down on both sides. No barrier was searched for between the gas, the bound state and a path's own start. A lower path, or another reaction altogether, may exist.", "warnings": "The optimiser's points go through the program's interface for dynamics, which can warn of a trajectory's energy whenever the search jumps to an unrelated structure. A real change of electronic state at a given structure shows against its single point, and is then listed as a doubt.", "states": "All of these are r²SCAN+rVV10's, unless a key names another method. An atom's number is its place in the cell, and a bonded neighbour is any atom within about 1.3 times the sum of the covalent radii, which at a saddle can be a mere contact. Energies count from the surface before the step, with any arriving gas far away. An imaginary wavenumber is from DFT's curvature along a direction that the optimiser's model gave, so its size is a lower limit. Atoms' moments are Hirshfeld's. Where a molecule has no bound empty level, its LUMO is a state of its box. A d band's centre is taken from 10 eV below the Fermi level to 5 eV above. The dipole is the whole cell's, and is positive where its positive end is on top. Positions are those of the molecule and the atoms that hold it, with the vacuum along +z."}, "known_errors": ["This method's transition states missed our check against measurements: r²SCAN+rVV10 put 18 of 19, mostly of small molecules on silicon and metals, lower against the gas than experiments do, and was off by 0.38 eV on average (76% of their mean size, or 3.7 decades in a rate at 250 °C), and rev-vdW-DF2 by 0.30 eV (59%). A second check judged r²SCAN+rVV10's mean errors by pass marks that we fixed beforehand. Its measurements are mostly of small molecules, and its desorptions mostly of weakly bound ones, near 200 K. The 55 free-energy barriers to desorption from metals were 22% off, mostly too high, which passes, but is no better than guessing one value for all (rev-vdW-DF2 was 30% off, mostly too low, and misses). Without Au and Ag r²SCAN+rVV10's error is 32%, which would miss. The 31 on bare oxides and graphite were 18% off, which passes (rev-vdW-DF2 was 29% off, and misses). The 20 prefactors of desorption were 1.5 decades off, mostly too high, which only just passes, but is no better than guessing one value for all. The 16 free-energy barriers to a first reaction on metals were 26% off, mostly too low, which misses (rev-vdW-DF2 was 26% off, mostly too low, and misses). The 14 free-energy barriers to a layer's decomposition on metals were 51% off, mostly too high, which misses, and is no better than guessing one value for all (rev-vdW-DF2 was 50% off, and misses). The worst was four times too high, in a perfect layer that left its fragments no free site, and 3 more layers gave no value. The 10 chances that a precursor reacts at a collision were 4.2 decades off, too high in 8, which misses, and is no better than guessing one value for all (rev-vdW-DF2 was 4.0 decades off, too high in 8, and misses). About half of those references are our estimates from the dose that saturates a face, whereas the calculation is for its best site. The 12 chances that H₂ or CH₄ reacts at a collision with a metal were 1.6 decades off, too high in 12, which passes (rev-vdW-DF2 was 1.0 decades off, too high in 10, and passes). The 43 full layers' densities were 27% off, which misses. On metals the outcome was right for 42 of 43 molecules that react on heating, and 18 of 27 that leave whole, which misses. Another 5 of its slowest cases hadn't ended. No rate was checked for a precursor of Mo, Ru or Hf, on a native oxide, or for any precursor on a layer.", "In r²SCAN+rVV10, 39 bound states moved by 0.02 eV on average (1% of the binding), and by 0.2 eV at most. The tops of 34 fastest reactions moved by 0.11 eV (11% of the barrier): four were lower by 0.1 to 0.5 eV, and three were higher, the worst by 0.8 and 1.2 eV. Once a slower reaction's top fell by 0.5 eV, which made it the fastest. Both searches share their potentials and their rules for sites, so they can miss the same path.", "Outside the rates, energies are electronic ones, extrapolated to no smearing, with no zero-point, thermal or entropy terms and no spin–orbit coupling. They hold for this slab and coverage, and the slab's size wasn't varied for this case.", "The face is one ideal slab, without steps, defects or impurities other than any that its description names, and it carries one such molecule in each cell.", "These are calculated steps on ideal slabs, and no forecast of whether or where a film grows, even where the methods agree. A rule that we built on such steps called 22 of 50 published cases of selective deposition rightly (44%), where always saying “no selectivity” gets 25."], "doubts": ["Some of these results are doubtful; see the notes after them."], "binding": {"value": {"quantity": "adsorption energy, which is negative where it binds. With its sign turned it's the barrier to desorption, if none lies in the way of adsorption", "eV": {"r²SCAN+rVV10": -1.22, "optB88-vdW": -1.21, "rev-vdW-DF2": -1.1, "RPBE": 0.04}, "agreement": "The slab's 3 methods with dispersion agree on the sign, and span 0.12 eV, or 10% of r²SCAN+rVV10's value. RPBE, without dispersion, has the opposite sign to r²SCAN+rVV10."}, "relaxed_poses_above_the_lowest_in_r²SCAN+rVV10_eV": "0.00, 0.00, 0.06, 0.06, 0.08, 0.08. These are the relaxations' own energies, before any search for a lower magnetic state.", "held_by": "2 bonds between its S and the face's Ti", "shortest_distances_Å": {"its S to the face's Ti": 2.69}, "states": {"the surface alone": {"bonded_neighbours_Å": {"Ti83": "N70 2.00, N92 2.12, N96 2.12, N104 2.12, N95 2.12", "Ti87": "N74 2.00, N95 2.12, N96 2.12, N100 2.12, N99 2.12"}, "bader_charges_e": {"Ti83": 1.84, "Ti87": 1.84}, "work_function_eV": 2.79, "d_band_centres_from_the_fermi_level_eV": {"Ti83": 0.6, "Ti87": 0.6}, "dipole_e_Å": -0.14}, "the free molecule": {"bonded_neighbours_Å": {"S105": "H109 1.34, C106 1.82", "S108": "H114 1.34, C107 1.82"}, "bader_charges_e": {"S105": 0.0, "S108": 0.0}, "homo_lumo_gap_eV": {"r²SCAN+rVV10": 5.4}}, "the bound molecule": {"bonded_neighbours_Å": {"Ti83": "N70 2.07, N92 2.12, N96 2.13, N104 2.13, N95 2.13, S108 2.69", "Ti87": "N74 2.07, N99 2.12, N95 2.12, N100 2.13, N96 2.14, S105 2.70", "S105": "H109 1.35, C106 1.83, Ti87 2.70", "S108": "H114 1.35, C107 1.83, Ti83 2.69"}, "bader_charges_e": {"Ti83": 1.84, "Ti87": 1.84, "S105": -0.03, "S108": -0.04, "sum over the atoms from the gas": -0.04}, "work_function_eV": 2.09, "dipole_e_Å": 0.3}}, "vibrations": {"method": "r²SCAN+rVV10, harmonic, with imaginary wavenumbers written as negative", "moving_atoms": "C2H6S2", "zero_point_energy_less_the_reactants_eV": 0.04, "wavenumbers_per_cm": [3102, 3087, 3041, 3020, 2616, 2601, 1445, 1437, 1319, 1291, 1212, 1157, 1040, 984, 936, 849, 744, 669, 620, 405, 390, 372, 253, 178, 142, 130, 110, 64, 52, 50]}, "positions_Å": "N70 0.83 6.63 10.24; N74 3.31 4.97 10.24; Ti83 0.83 6.63 12.30; Ti87 3.31 4.96 12.31; N92 0.41 8.71 12.39; N95 1.23 4.54 12.38; N96 2.91 7.06 12.38; N99 3.73 2.88 12.39; N100 5.40 5.39 12.39; N104 -1.26 6.21 12.39; S105 3.73 5.03 14.97; C106 2.36 4.71 16.13; C107 0.97 5.00 15.60; S108 0.84 6.72 14.99; H109 3.73 6.37 15.09; H110 2.57 5.28 17.04; H111 2.44 3.65 16.37; H112 0.74 4.34 14.76; H113 0.24 4.86 16.39; H114 -0.49 6.83 15.16"}, "notes_on_the_binding": ["RPBE's values are less sure, since the program warned of the bound molecule (density in vacuum)."], "reactions": [{"sort": "scission of its S–H bond on the face's metal atoms", "equation": "ethanedithiol → C₂H₅S₂* + H*, by S–H scission, on the face's metal atoms", "reacting_bonds": {"where_the_path's_search_began": "with the molecule's H brought to a Ti atom bonded to five N, and its S to a Ti atom bonded to five N", "bonds_to_break": ["S105–H109"], "pairs_that_the_search_drew_together": ["H109–Ti82", "S105–Ti86"]}, "outcome": "One saddle was found on the path.", "doubts": ["Some of these results are doubtful; see the notes after them."], "values": [{"quantity": "barrier, from the bound molecule to the highest saddle", "eV": {"r²SCAN+rVV10": 0.56, "optB88-vdW": 0.61, "rev-vdW-DF2": 0.63, "RPBE": 0.71}, "agreement": "The slab's 3 methods with dispersion span 0.07 eV, or 12% of r²SCAN+rVV10's value."}, {"quantity": "energy of the highest saddle, from the reactants apart", "eV": {"r²SCAN+rVV10": -0.66, "optB88-vdW": -0.6, "rev-vdW-DF2": -0.47, "RPBE": 0.76}, "agreement": "The slab's 3 methods with dispersion agree on the sign, and span 0.19 eV, or 29% of r²SCAN+rVV10's value. RPBE, without dispersion, has the opposite sign to r²SCAN+rVV10."}, {"quantity": "reaction energy with all the products on the surface, from the reactants apart", "eV": {"r²SCAN+rVV10": -1.7, "optB88-vdW": -1.54, "rev-vdW-DF2": -1.32, "RPBE": -0.14}, "agreement": "The slab's 3 methods with dispersion agree on the sign, and span 0.38 eV, or 22% of r²SCAN+rVV10's value. RPBE, without dispersion, has the same sign as r²SCAN+rVV10."}], "states": [{"state": "the path's start", "is": "a minimum", "energy_eV": -1.16, "lengths_Å": {"S105–H109": 1.35, "H109–Ti82": 4.2, "S105–Ti86": 2.68}, "bonded_neighbours_Å": {"Ti82": "N69 1.99, N103 2.11, N94 2.12, N104 2.12, N95 2.13", "Ti86": "N73 2.07, N95 2.12, N94 2.12, N93 2.13, N99 2.14, S105 2.68", "S105": "H109 1.35, C106 1.83, Ti86 2.68", "H109": "S105 1.35"}, "bader_charges_e": {"Ti82": 1.82, "Ti86": 1.84, "S105": -0.01, "H109": -0.03, "sum over the atoms from the gas": -0.06}, "work_function_eV": 2.1, "dipole_e_Å": 0.3, "other_bonds_since_the_reactants": "Ti83–S108 formed"}, {"state": "the saddle", "is": "a saddle", "energy_eV": -0.66, "lengths_Å": {"S105–H109": 1.74, "H109–Ti82": 2.05, "S105–Ti86": 2.52}, "imaginary_wavenumber_per_cm": 1033, "bonded_neighbours_Å": {"Ti82": "H109 2.05, N69 2.08, N103 2.09, N104 2.10, N94 2.15, N95 2.16", "Ti86": "N93 2.10, N99 2.11, N73 2.12, N95 2.14, N94 2.15, S105 2.52", "S105": "H109 1.74, C106 1.82, Ti86 2.52", "H109": "S105 1.74, Ti82 2.05"}, "bader_charges_e": {"Ti82": 1.82, "Ti86": 1.88, "S105": -0.32, "H109": -0.19, "sum over the atoms from the gas": -0.55}, "moments_muB": {"cell": 0.68, "Ti82": 0.24, "Ti86": 0.0, "S105": 0.25, "H109": 0.14}, "work_function_eV": 2.76, "dipole_e_Å": -0.13, "other_bonds_since_the_reactants": "Ti83–S108 formed"}, {"state": "the path's end", "is": "a minimum", "energy_eV": -1.7, "lengths_Å": {"S105–H109": 3.71, "H109–Ti82": 1.75, "S105–Ti86": 2.45}, "bonded_neighbours_Å": {"Ti82": "H109 1.75, N103 2.11, N94 2.12, N104 2.13, N95 2.14, N69 2.19", "Ti86": "N95 2.11, N93 2.12, N94 2.12, N99 2.15, N73 2.19, S105 2.45", "S105": "C106 1.82, Ti86 2.45", "H109": "Ti82 1.75"}, "bader_charges_e": {"Ti82": 1.91, "Ti86": 1.93, "S105": -0.52, "H109": -0.51, "sum over the atoms from the gas": -1.11}, "work_function_eV": 3.49, "dipole_e_Å": -0.61, "other_bonds_since_the_reactants": "Ti83–S108 formed"}], "positions_Å": {"the saddle": "N69 9.94 4.14 10.26; N73 12.42 2.49 10.25; Ti82 9.91 4.15 12.34; Ti83 11.60 6.62 12.32; Ti86 12.44 2.47 12.37; N93 12.84 0.40 12.38; N94 10.34 2.04 12.32; N95 12.03 4.57 12.32; N99 14.51 2.91 12.38; N103 7.86 3.73 12.38; N104 9.51 6.21 12.39; S105 11.93 2.68 14.83; C106 12.64 4.23 15.47; C107 11.60 5.24 15.95; S108 11.44 6.78 14.97; H109 10.56 3.52 14.18; H110 13.29 4.67 14.71; H111 13.28 3.94 16.31; H112 10.60 4.81 15.91; H113 11.79 5.56 16.97; H114 12.63 7.31 15.29", "the path's end": "N69 9.94 4.14 10.24; N73 12.42 2.49 10.26; Ti82 9.92 4.13 12.43; Ti83 11.61 6.61 12.35; Ti86 12.42 2.48 12.45; N93 12.84 0.40 12.36; N94 10.35 2.06 12.35; N95 12.01 4.55 12.36; N99 14.52 2.92 12.30; N103 7.85 3.72 12.33; N104 9.51 6.22 12.36; S105 12.84 2.35 14.87; C106 13.18 4.08 15.32; C107 11.90 4.84 15.68; S108 11.70 6.54 15.03; H109 9.66 4.13 14.17; H110 13.72 4.59 14.51; H111 13.87 4.08 16.17; H112 11.02 4.34 15.26; H113 11.78 4.90 16.76; H114 12.92 7.02 15.31"}, "notes_on_the_results": {"doubts": ["The single point of the saddle has a force of 0.28 eV/Å, where the run that made its structure had 0.03. That run had no spin, and the single point has moments."]}}, {"sort": "scission of its S–H bond at the face's N", "equation": "ethanedithiol → C₂H₅S₂* + H*, by S–H scission, with the H going to the face's N", "reacting_bonds": {"where_the_path's_search_began": "with the molecule's H brought to an N atom bonded to five Ti, and its S to a Ti atom bonded to five N", "bonds_to_form": ["H109–N103"], "bonds_to_break": ["S105–H109"], "pairs_that_the_search_drew_together": ["S105–Ti81"]}, "outcome": "One saddle was found on the path.", "doubts": ["Some of these results are doubtful; see the notes after them."], "values": [{"quantity": "barrier, from the bound molecule to the highest saddle", "eV": {"r²SCAN+rVV10": 0.16, "optB88-vdW": 0.23, "rev-vdW-DF2": 0.19, "RPBE": 0.21}, "agreement": "The slab's 3 methods with dispersion span 0.07 eV, or 44% of r²SCAN+rVV10's value."}, {"quantity": "energy of the highest saddle, from the reactants apart", "eV": {"r²SCAN+rVV10": -1.06, "optB88-vdW": -0.98, "rev-vdW-DF2": -0.91, "RPBE": 0.25}, "agreement": "The slab's 3 methods with dispersion agree on the sign, and span 0.15 eV, or 14% of r²SCAN+rVV10's value. RPBE, without dispersion, has the opposite sign to r²SCAN+rVV10."}, {"quantity": "reaction energy with all the products on the surface, from the reactants apart", "eV": {"r²SCAN+rVV10": -1.53, "optB88-vdW": -1.39, "rev-vdW-DF2": -1.29, "RPBE": -0.14}, "agreement": "The slab's 3 methods with dispersion agree on the sign, and span 0.24 eV, or 16% of r²SCAN+rVV10's value. RPBE, without dispersion, has the same sign as r²SCAN+rVV10."}], "notes": ["RPBE's values are less sure, since the program warned of the path's start (density in vacuum)."], "states": [{"state": "the saddle", "is": "a saddle", "energy_eV": -1.07, "lengths_Å": {"H109–N103": 1.51, "S105–H109": 1.53, "S105–Ti81": 2.69}, "angles_deg": {"S105–H109–N103": 161}, "imaginary_wavenumber_per_cm": 700, "bonded_neighbours_Å": {"Ti81": "N68 2.06, N102 2.07, N94 2.12, N98 2.13, N103 2.20, S105 2.69", "N103": "Ti91 2.13, Ti90 2.16, Ti82 2.17, Ti56 2.20, Ti81 2.20", "S105": "H109 1.53, C106 1.82, Ti81 2.69", "H109": "S105 1.53"}, "bader_charges_e": {"Ti81": 1.84, "N103": -1.75, "S105": -0.39, "H109": 0.26, "sum over the atoms from the gas": -0.15}, "work_function_eV": 2.62, "dipole_e_Å": -0.04, "other_bonds_since_the_reactants": "Ti89–S108 formed"}, {"state": "the path's end", "is": "a minimum", "energy_eV": -1.53, "lengths_Å": {"H109–N103": 1.04, "S105–H109": 2.26, "S105–Ti81": 2.55}, "bonded_neighbours_Å": {"Ti81": "N102 2.00, N68 2.12, N94 2.13, N98 2.13, N103 2.30, S105 2.55", "N103": "H109 1.04, Ti91 2.16, Ti90 2.21, Ti82 2.23, Ti56 2.24, Ti81 2.30", "S105": "C106 1.82, Ti81 2.55", "H109": "N103 1.04"}, "bader_charges_e": {"Ti81": 1.88, "N103": -1.73, "S105": -0.57, "H109": 0.39, "sum over the atoms from the gas": -0.27}, "work_function_eV": 3.05, "dipole_e_Å": -0.33, "other_bonds_since_the_reactants": "Ti89–S108 formed"}], "notes_on_the_results": {"doubts": ["The program warned of the electronic state or energy of the path's start (density in vacuum)."]}}], "other_sorts_that_were_searched": [{"sort": "scission of one of its C–H bonds on the face's metal atoms", "equation": "ethanedithiol → C₂H₅S₂* + H*, by C–H scission, on the face's metal atoms", "outcome": "The potential ranked it behind those above, so DFT didn't follow it."}, {"sort": "scission of one of its C–H bonds at the face's N", "equation": "ethanedithiol → C₂H₅S₂* + H*, by C–H scission, with the H going to the face's N", "outcome": "The potential ranked it behind those above, so DFT didn't follow it."}, {"sort": "scission of its C–S bond", "equation": "ethanedithiol → SH* + C₂H₅S*", "outcome": "The potential ranked it behind those above, so DFT didn't follow it."}], "rates": {"about": "Rates are by transition-state theory, from each named method's energies on r²SCAN+rVV10's structures, with a value for each temperature. The spread is the range of the methods' logarithms. rev-vdW-DF2 and optB88-vdW are close kin, so their agreement shows little. Gases are ideal, with their translation, rigid rotation, symmetry number and spin. Calculated vibrations are r²SCAN+rVV10's harmonic ones, of the whole molecule and of the surface's light atoms that it engages. A small imaginary one counts as real, and any under 50 cm⁻¹ is raised to that. Estimated vibrations come from a rule of ours, which turns a gas's rigid motions into soft vibrations and is fitted to calculated ones, so their prefactors are only typical ones. On 919 calculated states, most of them outside that fit, it misses the free energy's thermal part by 12% on average (about 13-fold in a rate at 280 °C), and by far more with bulky ligands, so it's shifted to match a like calculated state where there is one. Every site is taken to cover 0.2 nm², to match the calculated one, to ignore its neighbours and to trap each molecule that strikes it while it's empty. Desorption follows from that by detailed balance. “At once” marks a constant over kT/h, about 10¹³ s⁻¹, where this theory fails and no spread is given. A reaction's rate is how fast an unreacted site is converted for good, if that were its only reaction. A product can fall back until its by-product leaves, or until a further step uses it up, which is assumed to take a second. Only the time that a site spends unreacted is counted, so a rate can exceed that step's. An H atom that splits off an arriving molecule on a metal is assumed not to return. The rate includes the wait for a molecule, so it can't exceed the collisions, and methods that all reach that limit may still differ on the barrier. Tunnelling, other conformers and a weakly bound molecule's free gliding are left out, so the spread isn't the whole error. These are single steps on an ideal face, and not rates of growth.", "celsius": [150, 250, 350, 450], "gas_pressure_Pa": 10, "log10_collisions_with_a_site_per_second": [4.4, 4.4, 4.3, 4.3], "the_whole_molecule": {"vibrations": "calculated", "entropy_of_adsorption_J_per_mol_K_at_250_C_and_1_bar": -175, "desorption": {"log10_rate_constant_per_second": {"r²SCAN+rVV10": [4.0, 6.5, 8.2, 9.5], "rev-vdW-DF2": [5.4, 7.7, 9.2, 10.3], "optB88-vdW": [4.1, 6.7, 8.4, 9.5], "spread": [1.4, 1.2, 1.0, 0.8]}}, "log10_share_of_sites_taken_if_it_did_not_react": {"r²SCAN+rVV10": [-0.1, -2.2, -3.9, -5.1], "rev-vdW-DF2": [-1.0, -3.3, -4.9, -6.0], "optB88-vdW": [-0.2, -2.3, -4.0, -5.2], "spread": [0.9, 1.1, 1.0, 0.9]}}, "reactions": [{"equation": "ethanedithiol → C₂H₅S₂* + H*, by S–H scission, on the face's metal atoms", "note": "By r²SCAN+rVV10 at 250 °C its H could return within a second, so its rate holds only if that H is carried off.", "vibrations": "calculated and estimated", "over_its_transition_state_from_the_bound_molecule": {"log10_rate_constant_per_second": {"r²SCAN+rVV10": [6.8, 7.9, 8.6, 9.2], "rev-vdW-DF2": [6.0, 7.2, 8.1, 8.7], "optB88-vdW": [6.2, 7.4, 8.2, 8.8], "spread": [0.8, 0.7, 0.5, 0.5]}}, "log10_reverse_rate_constant_per_second": {"r²SCAN+rVV10": [1.2, 3.5, 5.0, 6.1], "rev-vdW-DF2": [3.6, 5.4, 6.6, 7.5], "optB88-vdW": [2.4, 4.4, 5.8, 6.8], "spread": [2.4, 1.9, 1.6, 1.4]}, "log10_chance_that_a_colliding_molecule_reacts_before_it_leaves": {"r²SCAN+rVV10": [0.0, 0.0, -0.1, -0.5], "rev-vdW-DF2": [-0.1, -0.6, -1.2, -1.6], "optB88-vdW": [0.0, -0.1, -0.4, -0.8], "spread": [0.1, 0.6, 1.1, 1.1]}}, {"equation": "ethanedithiol → C₂H₅S₂* + H*, by S–H scission, with the H going to the face's N", "note": "By r²SCAN+rVV10 at 150 °C its product mostly falls back, so its rate rests on the assumed further step, and would be higher if that is quicker.", "vibrations": "calculated", "over_its_transition_state_from_the_bound_molecule": {"log10_rate_constant_per_second": {"r²SCAN+rVV10": [11.6, 11.8, 11.9, 12.0], "rev-vdW-DF2": [11.2, 11.4, 11.6, 11.7], "optB88-vdW": [10.8, 11.1, 11.3, 11.5], "spread": [0.8, 0.7, 0.6, 0.5]}}}]}, "notes_on_the_results": {"doubts": ["The program warned of the electronic state or energy of the bound molecule (density in vacuum)."]}, "run_times": ["placing of the adsorbate's starts, by geometry alone: 5 s on 4 vCPUs (AMD EPYC).", "relaxations with a learned potential, and not DFT, 2 runs (114 atoms): 2 to 34 s each on one shared H100.", "anneals by molecular dynamics, and relaxations with a learned potential, and not DFT, 3 runs (114 atoms): 42 to 58 s each on one shared H100.", "search for poses with the learned potential PET-MAD-S 1.6.0 and D3 (114 atoms): 931 s on 16 vCPUs (AMD EPYC).", "r²SCAN+rVV10 relaxation, with the learned potential PET-MAD choosing the steps, 7 runs (104 to 114 atoms): 114 to 575 s each on 16 vCPUs (AMD EPYC, Intel Xeon).", "r²SCAN+rVV10 single point, with a search for lower electronic states, 8 runs (104 to 114 atoms): 654 to 5,047 s each on 16 vCPUs (AMD EPYC, Intel Xeon).", "r²SCAN+rVV10 relaxation of a molecule in the DFT code, with the learned potential PET-MAD choosing the steps (10 atoms): 45 s on 8 vCPUs (Intel Xeon).", "r²SCAN+rVV10 single point of a molecule in the DFT code, with a search for lower electronic states (10 atoms): 73 s on 8 vCPUs (Intel Xeon).", "search for the step's paths with the learned potential PET-MAD and D3(BJ), 5 runs (114 atoms): 1,340 to 3,297 s each on 16 vCPUs (AMD EPYC).", "r²SCAN+rVV10 search for saddles and their ends in the DFT code, with the learned potential PET-MAD choosing the steps, 2 runs (114 atoms): 778 to 1,719 s each on 32 vCPUs (AMD EPYC, Intel Xeon).", "rev-vdW-DF2 single point of a molecule in the DFT code, with a search for lower electronic states (10 atoms): 28 s on 8 vCPUs (Intel Xeon).", "optB88-vdW single point of a molecule in the DFT code, with a search for lower electronic states (10 atoms): 32 s on 8 vCPUs (Intel Xeon).", "RPBE single point of a molecule in the DFT code, with a search for lower electronic states (10 atoms): 15 s on 8 vCPUs (Intel Xeon).", "rev-vdW-DF2 single point, with a search for lower electronic states, 2 runs (104 to 114 atoms): 510 to 1,245 s each on 16 vCPUs (AMD EPYC, Intel Xeon).", "optB88-vdW single point, with a search for lower electronic states, 2 runs (104 to 114 atoms): 279 to 398 s each on 16 vCPUs (AMD EPYC).", "RPBE single point, with a search for lower electronic states, 2 runs (104 to 114 atoms): 448 to 505 s each on 16 vCPUs (AMD EPYC, Intel Xeon).", "rev-vdW-DF2 single points on 3 structures in the DFT code, with a search for lower electronic states (114 atoms): 3,149 s on 16 vCPUs (Intel Xeon).", "optB88-vdW single points on 3 structures in the DFT code, with a search for lower electronic states (114 atoms): 3,333 s on 16 vCPUs (Intel Xeon).", "RPBE single points on 3 structures in the DFT code, with a search for lower electronic states (114 atoms): 1,684 s on 16 vCPUs (AMD EPYC).", "rev-vdW-DF2 single points on 3 structures in the DFT code, with a search for lower electronic states (114 atoms): 812 s on 32 vCPUs (Intel Xeon).", "optB88-vdW single points on 3 structures in the DFT code, with a search for lower electronic states (114 atoms): 2,009 s on 32 vCPUs (Intel Xeon).", "RPBE single points on 3 structures in the DFT code, with a search for lower electronic states (114 atoms): 733 s on 32 vCPUs (AMD EPYC).", "r²SCAN+rVV10 force constants by finite differences in the DFT code, 4 runs (104 to 114 atoms): 649 to 13,819 s each on 16 vCPUs (AMD EPYC, Intel Xeon).", "r²SCAN+rVV10 force constants by finite differences in the DFT code (10 atoms): 361 s on 8 vCPUs (Intel Xeon)."]}